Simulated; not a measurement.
{"formula": "Rb2TlAs", "space_group": "P2_1/m", "property": "relaxed structure and formation energy", "method": {"name": "r²SCAN+rVV10", "program": "our DFT code"}, "notes": ["A learned potential took the relaxation's first steps, and DFT finished it. No distortion of lower symmetry was looked for, except any that an order of spins or orbitals brings, so the crystal may be unstable against one.", "The values with spin–orbit coupling rest on a further run, with no atom moved. All the others leave it out. In our tests on six compounds, our DFT code and VASP differed by 0.01 eV per atom on average in the coupling's effect on the formation energy.", "The hull is built from a list of measured and predicted phases of these elements, in the same method. Most of those were relaxed by a learned potential and then loosely by DFT, which in a few left the potential's cell as it was.", "Without spin–orbit coupling, which lowers free atoms of Tl, Pb, Bi and Po, the cohesive energy is too high.", "A label such as Rb1 counts that element's sites, in the structure's order.", "The formation energy is relative to bcc Rb, hcp Tl and grey As.", "Our list of phases has no other structure of this formula, so none was compared.", "Without spin–orbit coupling, a narrow gap in r²SCAN+rVV10 of a compound of Sb, Te, Hg or Tl can be too wide as well as too narrow."], "caution": "Some of these results are doubtful; see the notes after them.", "values": {"formation_energy_eV_per_atom": -0.417, "energy_above_hull_meV_per_atom": 0, "cohesive_energy_eV_per_atom": 2.19, "band_gap_eV": 0.68, "gap_is_direct": true, "least_direct_gap_eV": 0.68, "density_g_per_cm3": 4.84, "volume_Å3_per_atom": 38.63, "magnetic_order": "none", "formation_energy_with_spin_orbit_eV_per_atom": -0.431, "band_gap_with_spin_orbit_eV": 0.68, "least_direct_gap_with_spin_orbit_eV": 0.68, "dimensions_of_bonding": 3, "is_polar": false, "nearest_neighbours_Å": {"Tl–As": 2.81, "Rb–As": 3.51}, "neighbours": {"Rb1": "3 As (2 at 3.51 and 1 at 3.85 Å) and 3 Tl (2 at 3.69 and 1 at 3.80 Å)", "Rb2": "4 As (2 at 3.53, 1 at 3.74 and 1 at 4.04 Å) and 3 Tl (2 at 3.68 and 1 at 3.77 Å) [RbAs₄, with angles of 78, 104, 110 and 136°]", "Tl": "2 As at 2.81 Å (104° apart)", "As": "2 Tl at 2.81 Å (104° apart) and 7 Rb at 3.51 to 4.04 Å"}, "lowest_mixture_of_other_formulas": [{"formula": "Rb6TlAs3", "space_group": "P2_1/m", "share_of_atoms": 0.534, "formation_energy_eV_per_atom": -0.481, "structure_is_by_analogy": true}, {"formula": "Rb3Tl3As2", "space_group": "Cmcm", "share_of_atoms": 0.36, "formation_energy_eV_per_atom": -0.358, "structure_is_by_analogy": true}, {"formula": "Rb8Tl11", "space_group": "R-3c", "share_of_atoms": 0.107, "formation_energy_eV_per_atom": -0.179, "structure_is_from": "the Materials Project"}], "energy_above_that_mixture_meV_per_atom": -13}, "structure": {"cell": {"a": 7.217, "b": 4.426, "c": 10.203, "beta": 108.54}, "sites": [["Rb", "2e", 0.2031, 0.25, 0.4183], ["Rb", "2e", 0.7427, 0.25, 0.9331], ["Tl", "2e", 0.6478, 0.25, 0.2761], ["As", "2e", 0.1522, 0.25, 0.7831]], "relaxed_in": "r²SCAN+rVV10", "before_relaxation": {"source": "a calculated one from the Alexandria database", "space_group": "P2_1/m", "cell": {"a": 7.363, "b": 4.514, "c": 10.453, "beta": 107.48}, "sites": [["Rb", "2e", 0.1966, 0.25, 0.4139], ["Rb", "2e", 0.7441, 0.25, 0.9378], ["Tl", "2e", 0.6467, 0.25, 0.2761], ["As", "2e", 0.1519, 0.25, 0.7816]]}}, "notes_on_the_results": {"notes": ["With a gap as narrow as this crystal's, r²SCAN+rVV10 can put the wrong valley lowest, as it does in Ge.", "The relaxed crystal is itself among the listed phases, one from Alexandria.", "No moments survive from a start with parallel spins.", "The band gap is direct, at a point near k = (0.32, 0, −0.08). Here k is in the reciprocal axes of the conventional cell."], "on_the_method": {"known_error": "On compounds with a large volume per atom in our tests, it missed measured formation enthalpies by 0.06 eV per atom and volumes by 1.7% on average. Its competing phases and elements may have used any of our builds. Put on one zero, their energies agreed within 0.13 meV per atom in nine of ten, but about one magnetic run in fifty ended in another state."}}, "run_times": {"relaxation_and_ground_state": ["The learned potential PET-MAD, first guess at the structure, which DFT may not use (8 atoms): 9 s on 4 vCPUs (Intel Xeon).", "Our DFT code, r²SCAN+rVV10 single point, 2 runs (8 atoms, 36 k-points): 9 s and 15 s (spin-polarised) on 4 vCPUs (Intel Xeon).", "Our DFT code, r²SCAN+rVV10 relaxation, 2 runs (8 atoms): 6 s (120 k-points, 2 steps) and 12 s (60 k-points, 6 steps) on 16 vCPUs (AMD EPYC).", "Our DFT code, r²SCAN+rVV10 single point with band energies, 2 runs (8 atoms, 80 k-points): 7 s (bands at 143 k-points) and 7 s (bands at 32 k-points) on 16 vCPUs (AMD EPYC).", "Our DFT code, r²SCAN+rVV10 single point with band energies (8 atoms, 80 k-points, bands at 30 k-points): 21 s on 4 vCPUs (Intel Xeon).", "Our DFT code, r²SCAN+rVV10+SOC single point with band energies (8 atoms, 36 k-points, bands at 15 k-points): 19 s on 16 vCPUs (Intel Xeon).", "Together these used 17 vCPU-minutes."]}}